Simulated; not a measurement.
{"material": "I4/mmm TaNi₂(001) on I4/mmm SrGa₄(112)", "family": "joints between two conductors", "design": {"substrate": "SrGa4", "film": "TaNi2", "fit": 1}, "method": "One abrupt interface between two stoichiometric slabs in vacuum, at 0 K, with the film strained to the substrate. Indices are on the axes of each space group's standard setting. Each crystal was relaxed beforehand in r²SCAN+rVV10 in VASP. The learned potential PET-MAD ranked its faces and endings, and with D3 chose the arrangement, and but for magnetic metals and some other magnets set the film's thinning and inner displacements and each slab's far face, which DFT holds as they are. r²SCAN+rVV10 in our DFT code (PAW, 480 eV, dipole correction) relaxed up to 6 Å on each side of the interface, and the same atoms of each slab alone, for up to three pairs of endings. The values are those of the pair with the highest work of separation less the cost of its two cuts, which is the potential's less what the bare slabs gain in DFT.", "check_against_measurements": {"summary": "The works were compared with published values for 30 pairs. The 6 pairs of solid elements, whose values rest on estimated surface energies, were 0.27 J/m² off (root mean square), but the 24 of a metal on a carbide, nitride or boride, mostly measured as liquid drops and then raised by 28% (the median by which the solid metals' calculated surface energies exceed their liquids' measured surface tensions), were 1.3 J/m² too high on average, and their differences hardly beat predicting none (1.15 against 1.26 J/m²). The work functions of 41 faces, nearly all of elements, were 0.31 eV off, and 0.11 eV too low on average. Works between other compounds, and the distance, are unchecked. About a fifth of the library was added after this comparison: most of its magnets, ordered alloys and semimetals, every crystal of over 24 atoms, and those with Pr, Nd or a noble gas.", "properties": {"work of separation": {"bar": "missed, with an error in a change of 1.18 J/m², against a bar of 0.45 and 1.44 for predicting no change", "least_change_taken_as_resolved": "1.45 J/m²"}, "contact potential": {"bar": "missed, with an error in a change of 0.41 eV, against a bar of 0.30 and 0.82 for predicting no change", "least_change_taken_as_resolved": "0.45 eV"}}}, "warnings": ["Nothing tests how far the two crystals would react in time, or whether this interface could be grown. Other faces, endings or oxygen contents can give very different values."], "substrate": {"formula": "SrGa4", "space_group": "I4/mmm", "lattice_lengths_A": [4.405, 4.405, 10.643], "face": "(112)", "cells_in_the_ending": 1, "outer_planes_before_relaxing": "Ga, SrGa₂ at 0.6 Å, Ga at 1.3 Å, Ga at 2.7 Å", "on_the_relaxed_bare_face": "each element's outermost atom lies at a depth of 0.0 Å for Ga and 0.4 Å for Sr", "bare_work_function_eV": 3.84}, "film": {"formula": "TaNi2", "space_group": "I4/mmm", "lattice_lengths_A": [3.135, 3.135, 7.807], "face": "(001)", "cells_in_the_ending": 1, "outer_planes_before_relaxing": "Ni, Ta at 1.3 Å, Ni at 2.6 Å", "on_the_relaxed_bare_face": "each element's outermost atom lies at a depth of 0.0 Å for Ni and 1.3 Å for Ta", "note": "The lattice lengths are the unstrained crystal's, and the bare levels the strained film's.", "bare_work_function_eV": 5.22}, "fit": "4 cells of TaNi₂(001) on 1 of SrGa₄(112), with [100] along [11-1], in 38.4 Å² and 61 atoms; the film is strained by −0.6% and −1.7% in the plane and +0.9% along its normal", "values": {"work_of_separation_J_per_m2": 3.07, "shortest_distance_across_A": 2.36, "contact_potential_eV": 1.38}, "standard_errors": {}, "definitions": {"work_of_separation_J_per_m2": "The energy to part the interface into two relaxed slabs, with the film still strained.", "shortest_distance_across_A": "The shortest distance between an atom of the substrate and one of the film.", "contact_potential_eV": "The film's work function less the substrate's, on the bare faces that join."}, "search": ["the learned potential PET-MAD, with D3's dispersion, relaxed 32 placings, and has a work of separation of 3.22 J/m² for this one", "SrGa₄ ends, before relaxing and in one cell of its face, in Ga, SrGa₂ at 0.6 Å, Ga at 1.3 Å, Ga at 2.7 Å", "TaNi₂ ends, before relaxing and in one cell of its face, in Ni, Ta at 1.3 Å, Ni at 2.6 Å"], "other_endings": [], "bonding": "shortest distance across 2.36 Å (Ni–Ga, the film's atom first); contacts within 1.17 times their covalent radii and 0.7 Å of both atoms' shortest: Ni–Ga 20.8 per nm² at 2.36–2.74 Å, Ta–Ga 2.6 per nm² at 2.85 Å, Ni–Sr 5.2 per nm² at 3.05 Å, Ta–Sr 2.6 per nm² at 3.68 Å", "structure": {"cell_A": [[6.166, 0.0, 0.0], [0.0, 6.23, 0.0], [0.0, 0.0, 38.4]], "symbols": "Ga Sr Ga Ga Ga Ga Sr Ga Ga Ga Ga Sr Ga Ga Ga Ga Sr Ga Ga Ga Ga Sr Ga Ga Ga Ni Ta Ni Ni Ta Ni Ni Ta Ni Ni Ta Ni Ni Ta Ni Ni Ta Ni Ni Ta Ni Ni Ta Ni Ni Ta Ni Ni Ta Ni Ni Ta Ni Ni Ta Ni", "substrate_atoms": 25, "positions_from_the_learned_potential_A": [[1.33, 3.11, 7.39], [0.04, 0.0, 7.77], [3.11, 4.88, 7.79], [3.11, 1.35, 7.79], [5.0, 3.12, 8.16], [2.54, 6.23, 10.02], [1.43, 3.11, 10.62], [4.5, 1.64, 10.45], [4.5, 4.59, 10.45], [0.28, 6.23, 11.12], [4.1, 3.12, 12.6], [3.02, -0.0, 13.23], [6.1, 4.67, 13.23], [6.1, 1.56, 13.23], [1.94, 3.12, 13.86], [5.68, 0.0, 15.28], [4.59, 3.12, 15.99], [1.52, 1.63, 15.92], [1.52, 4.6, 15.92], [3.44, 0.0, 16.55], [1.39, 3.12, 18.2], [0.08, 0.0, 18.33], [3.2, 4.87, 18.84], [3.2, 1.37, 18.84], [5.3, 3.12, 19.19], [1.48, 1.56, 31.01], [6.11, 3.11, 29.75], [1.49, 1.56, 28.38], [6.11, 3.12, 27.11], [1.49, 1.56, 25.8], [2.92, 0.0, 24.48], [1.58, 1.67, 23.16], [6.06, 3.12, 21.96], [1.34, 1.74, 20.49], [4.57, 1.56, 31.01], [3.03, 3.11, 29.75], [4.57, 1.56, 28.38], [3.03, 3.12, 27.11], [4.57, 1.56, 25.8], [0.02, 0.0, 24.48], [4.48, 1.46, 23.19], [3.08, 3.12, 21.75], [4.72, 1.38, 20.66], [1.48, 4.67, 31.01], [6.11, 6.23, 29.75], [1.49, 4.68, 28.38], [6.11, 0.0, 27.11], [1.49, 4.68, 25.8], [3.12, 3.12, 24.48], [1.58, 4.56, 23.16], [0.03, 0.0, 21.98], [1.33, 4.5, 20.48], [4.57, 4.67, 31.01], [3.03, 6.23, 29.75], [4.57, 4.68, 28.38], [3.03, 0.0, 27.11], [4.57, 4.68, 25.8], [6.05, 3.12, 24.48], [4.48, 4.78, 23.19], [2.96, 0.0, 21.72], [4.72, 4.86, 20.66]], "relaxed_positions_A": [[1.33, 3.11, 7.39], [0.04, 0.0, 7.77], [3.11, 4.88, 7.79], [3.11, 1.35, 7.79], [5.0, 3.12, 8.16], [2.54, 6.23, 10.02], [1.43, 3.11, 10.62], [4.5, 1.64, 10.45], [4.5, 4.59, 10.45], [0.28, 6.23, 11.12], [4.1, 3.12, 12.6], [3.02, 0.0, 13.23], [6.1, 4.67, 13.23], [6.1, 1.56, 13.23], [1.94, 3.12, 13.86], [5.64, 0.0, 15.28], [4.58, 3.12, 15.99], [1.51, 1.6, 15.92], [1.51, 4.63, 15.92], [3.44, 0.0, 16.58], [1.36, 3.12, 18.17], [0.03, 0.0, 18.34], [3.17, 4.86, 18.88], [3.17, 1.37, 18.88], [5.31, 3.12, 19.23], [1.47, 1.56, 31.04], [6.1, 3.11, 29.79], [1.48, 1.56, 28.42], [6.1, 3.12, 27.15], [1.48, 1.56, 25.83], [2.95, 0.0, 24.49], [1.55, 1.65, 23.19], [6.05, 3.12, 21.98], [1.33, 1.71, 20.52], [4.56, 1.56, 31.04], [3.02, 3.11, 29.79], [4.56, 1.56, 28.42], [3.02, 3.12, 27.15], [4.56, 1.56, 25.83], [-0.02, 0.0, 24.52], [4.49, 1.49, 23.21], [3.06, 3.12, 21.81], [4.72, 1.37, 20.7], [1.47, 4.67, 31.04], [6.1, 6.23, 29.79], [1.48, 4.68, 28.42], [6.1, 0.0, 27.15], [1.48, 4.68, 25.83], [3.08, 3.12, 24.49], [1.55, 4.59, 23.19], [0.02, 0.0, 22.03], [1.33, 4.53, 20.52], [4.56, 4.67, 31.04], [3.02, 6.23, 29.79], [4.56, 4.68, 28.42], [3.02, 0.0, 27.15], [4.56, 4.68, 25.83], [6.07, 3.12, 24.51], [4.49, 4.75, 23.21], [2.96, 0.0, 21.75], [4.72, 4.87, 20.69]], "largest_force_eV_per_A": 0.023}, "run_times": ["structure search with the learned potential PET-MAD and D3 (61 atoms): 132 s on 16 vCPUs (AMD EPYC).", "r²SCAN+rVV10 relaxation of a slab in our DFT code, 3 runs (25 to 61 atoms): 49 to 162 s each on 16 vCPUs (Intel Xeon).", "r²SCAN+rVV10 single point of a slab in our DFT code, 3 runs (25 to 61 atoms): 36 to 188 s each on 16 vCPUs (Intel Xeon)."]}